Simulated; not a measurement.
{"formula": "Cs3Ge2Br3Cl4", "space_group": "Imm2", "property": "relaxed structure and formation energy", "method": {"name": "r²SCAN+rVV10", "program": "dft"}, "notes": ["A learned potential took the relaxation's first steps, and DFT finished it. No distortion of lower symmetry was looked for, except any that an order of spins or orbitals brings, so the crystal may be unstable against one.", "The hull is built from a list of measured and predicted phases of these elements, in the same method. Most of those were relaxed by a learned potential and then loosely by DFT, which in a few left the potential's cell as it was.", "A label such as Cs1 counts that element's sites, in the structure's order.", "The formation energy is relative to bcc Cs, diamond Ge, solid Br₂ and Cl₂ molecules.", "Our list of phases has no other structure of this formula, so none was compared.", "The gap of a halide in r²SCAN+rVV10 is typically 25 to 35% too narrow, by our tests."], "values": {"formation_energy_eV_per_atom": -1.557, "energy_above_hull_meV_per_atom": 18, "cohesive_energy_eV_per_atom": 3.24, "band_gap_eV": 1.36, "gap_is_direct": true, "least_direct_gap_eV": 1.36, "density_g_per_cm3": 3.75, "volume_Å3_per_atom": 34.15, "magnetic_order": "none", "dimensions_of_bonding": 3, "is_polar": true, "nearest_neighbours_Å": {"Ge–Cl": 2.37, "Ge–Br": 2.74, "Cs–Cl": 3.42, "Cs–Br": 3.59}, "neighbours": {"Cs1": "8 Br (4 at 3.82 and 4 at 3.83 Å) and 4 Cl at 3.91 Å [CsBr₈Cl₄ cuboctahedron]", "Cs2": "7 Cl at 3.42 to 3.89 Å and 2 Br at 3.59 and 3.63 Å", "Ge": "3 Cl (1 at 2.37, 1 at 2.60 and 1 at 2.99 Å) and 3 Br (2 at 2.74 and 1 at 2.85 Å)", "Br1 and Br2": "2 Ge at 2.74 to 2.85 Å (173 to 175° apart) and 4 Cs at 3.59 to 3.83 Å", "Cl1": "1 Ge at 2.60 Å and 5 Cs (1 at 3.42, 2 at 3.78 and 2 at 3.89 Å)", "Cl2": "2 Ge at 2.37 and 2.99 Å (178° apart) and 4 Cs (2 at 3.62 and 2 at 3.91 Å)"}, "lowest_mixture_of_other_formulas": [{"formula": "CsGeCl3", "space_group": "R3m", "share_of_atoms": 0.556, "formation_energy_eV_per_atom": -1.599, "structure_is_from": "the Materials Project"}, {"formula": "CsGeBr3", "space_group": "R3m", "share_of_atoms": 0.278, "formation_energy_eV_per_atom": -1.239, "structure_is_from": "the Materials Project"}, {"formula": "CsBr", "space_group": "Pm-3m", "share_of_atoms": 0.167, "formation_energy_eV_per_atom": -2.06, "structure_is_from": "the Materials Project"}], "energy_above_that_mixture_meV_per_atom": 18}, "structure": {"cell": {"a": 5.465, "b": 28.032, "c": 5.35}, "sites": [["Cs", "2a", 0, 0, 0], ["Cs", "4d", 0, 0.184, 0.0038], ["Ge", "4d", 0, 0.3985, 0.0243], ["Br", "2b", 0, 0.5, -0.0006], ["Br", "4d", 0, 0.0974, 0.499], ["Cl", "4d", 0, 0.306, 0.0183], ["Cl", "4d", 0, 0.4005, 0.4664]], "relaxed_in": "r²SCAN+rVV10", "before_relaxation": {"source": "a calculated one from the Alexandria database", "space_group": "Imm2", "cell": {"a": 5.616, "b": 28.528, "c": 5.535}, "sites": [["Cs", "2a", 0, 0, 0], ["Cs", "4d", 0, 0.1839, 0], ["Ge", "4d", 0, 0.3977, 0.027], ["Br", "2b", 0, 0.5, 0.0021], ["Br", "4d", 0, 0.0987, 0.4965], ["Cl", "4d", 0, 0.3064, 0.014], ["Cl", "4d", 0, 0.3987, 0.4587]]}}, "notes_on_the_results": {"notes": ["Through its 3 Br and 3 Cl, Ge shares corners with 5 Ge (Ge–Cl/Br–Ge 173 to 178°). That count leaves out Cs.", "No moments survive from a start with parallel spins.", "The band gap is direct, at the zone-boundary point k = (0.5, 0, 0.5). Here k is in the reciprocal axes of the conventional cell."], "on_the_method": {"known_error": "On compounds with a large volume per atom in our tests, it missed measured formation enthalpies by 0.06 eV per atom and volumes by 1.7% on average. Its competing phases and elements may have used any of our builds. Put on one zero, their energies agreed within 0.13 meV per atom in nine of ten, but about one magnetic run in fifty ended in another state."}}, "run_times": {"relaxation_and_ground_state": ["The learned potential PET-MAD, first guess at the structure, which DFT may not use (12 atoms): 11 s on 4 vCPUs (Intel Xeon).", "r²SCAN+rVV10 single point, 2 runs (12 atoms): 15 s (100 k-points) and 22 s (25 k-points, spin-polarised) on 4 vCPUs.", "r²SCAN+rVV10 relaxation (12 atoms, 25 k-points, 8 steps): 25 s on 4 vCPUs (Intel Xeon).", "r²SCAN+rVV10 single point with band energies (12 atoms, 25 k-points, bands at 47 k-points): 10 s on 16 vCPUs (AMD EPYC).", "r²SCAN+rVV10 single point with band energies (12 atoms, 25 k-points, bands at 9 k-points): 9 s on 4 vCPUs (AMD EPYC).", "Together these used 8.1 vCPU-minutes."]}}